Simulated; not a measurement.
{"formula": "C7H4S3", "space_group": "C2/c", "property": "spin–orbit splittings at the band edges", "method": {"name": "r²SCAN with spin–orbit coupling", "program": "dft", "known_error": "In our tests on 11 semiconductors with no atom heavier than tellurium, r²SCAN's split-off energies were typically 5% under the measured ones (in Carrier and Wei, arXiv:cond-mat/0403409), while its gaps are usually too narrow, and its spin splittings have had only one test against measurement (Sakano et al., arXiv:1205.3005)."}, "notes": ["The bands, and so the gap, were made self-consistent with spin–orbit coupling, with no atom moved.", "The crystal has an inversion, which with time reversal keeps every level twofold, so no band's spins are split.", "Coordinates of k are in the reciprocal axes of the conventional cell."], "caution": "The crystal's structure or ground state is in some doubt; see the notes after the results.", "structure": {"cell": {"a": 13.361, "b": 7.395, "c": 15.032, "beta": 104.99}, "sites": [["C", "8f", 0.0036, 0.2037, 0.1202], ["C", "8f", 0.0043, 0.2708, 0.0344], ["C", "8f", 0.0762, 0.0901, 0.3686], ["C", "8f", 0.077, 0.2246, 0.5413], ["C", "8f", 0.1556, 0.0422, 0.4433], ["C", "8f", 0.1567, 0.1082, 0.5309], ["C", "8f", 0.2343, 0.0593, 0.613], ["H", "8f", 0.0659, 0.2413, 0.1793], ["H", "8f", 0.0669, 0.3565, 0.0255], ["H", "8f", 0.0758, 0.038, 0.3012], ["H", "8f", 0.2173, 0.048, 0.9365], ["S", "8f", 0.0849, 0.3085, 0.6513], ["S", "8f", 0.1668, 0.4177, 0.8766], ["S", "8f", 0.2176, 0.163, 0.711]], "relaxed_in": "r²SCAN+rVV10", "starting_structure": "a measured one from the Crystallography Open Database"}, "values": {"r²SCAN_gap_without_the_coupling_eV": 1.83, "r²SCAN_gap_with_the_coupling_eV": 1.83, "valence_top_at": "zone-boundary point k = (0.5, 0.5, −0.5)", "conduction_bottom_at": "zone-boundary point k = (1, 0, 0)", "valence_spin_splitting_meV": 0, "valence_spin_splitting_coefficient_α_eV_Å": 0, "conduction_spin_splitting_meV": 0, "conduction_spin_splitting_coefficient_α_eV_Å": 0}, "ground_state": {"method": "r²SCAN+rVV10", "program": "dft", "energy_above_hull_meV_per_atom": 172, "magnetic_order": "none"}, "notes_on_the_results": {"notes": ["Without the coupling, neither edge is a threefold level that lies clear of the other bands, so no split-off energy is given.", "The remaining notes are on the crystal's structure and ground state.", "In our tests on crystals of molecules, so narrow a gap in r²SCAN+rVV10 was typically 25 to 40% narrower than HSE06's, which may itself be too narrow."]}, "run_times": {"this_property": ["r²SCAN single point, 2 runs (56 atoms): 8 s (64 k-points) and 9 s (15 k-points) on 16 vCPUs (AMD EPYC).", "r²SCAN single point with band energies, 2 runs (56 atoms, 15 k-points): 12 s (bands at 50 k-points) and 32 s (bands at 38 k-points) on 16 vCPUs.", "r²SCAN+SOC single point with band energies (56 atoms, 15 k-points, with a search for the band edges over many further k-points): 38 s on 16 vCPUs (Intel Xeon).", "Together these used 26 vCPU-minutes."]}}